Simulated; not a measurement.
{"formula": "Li2Nd2Ge3", "space_group": "Cmcm", "property": "relaxed structure and formation energy", "method": {"name": "r²SCAN", "program": "our DFT code", "known_error": "On compounds of trivalent lanthanides with 4f in the core in our tests, it missed measured volumes by 1.5% and five formation enthalpies by 0.1 eV per atom on average. Its competing phases and elements may have used one too. Put on one zero, their energies agreed within 0.13 meV per atom in nine of ten, but about one magnetic run in fifty ended in another state."}, "notes": ["A learned potential took the relaxation's first steps, and DFT finished it. No distortion of lower symmetry was looked for, except any that an order of spins or orbitals brings, so the crystal may be unstable against one.", "The hull is built from a list of measured and predicted phases of these elements, in the same method. Most of those were relaxed by a learned potential and then loosely by DFT, which in a few left the potential's cell as it was.", "The states at the Fermi level are averaged over about 0.1 eV.", "A label such as Nd1 counts that element's sites, in the structure's order.", "The formation energy is relative to bcc Li, double hcp Nd and diamond Ge.", "Our list of phases has no other structure of this formula, so none was compared.", "Nd is calculated as trivalent, with its 4f electrons held in the core, so their moment and levels are left out. Its PAW file is pslibrary's, regenerated with an added f projector that was set by agreement with VASP.", "Holding 4f in the core leaves false steps in formation energy from one lanthanide to the next. The energy above the hull mostly cancels these steps. A frozen 4f shell overstates the lanthanides' contraction. In our r²SCAN tests against measured cells, insulators' volumes were typically 2% too large with Pr or Nd and 1 to 2% too small with Dy to Tm, against 0.5% too large with Y, La or Lu."], "values": {"formation_energy_eV_per_atom": -0.791, "energy_above_hull_meV_per_atom": 0, "band_gap_eV": 0.0, "states_at_fermi_level_per_eV_per_atom": 0.17, "unenhanced_sommerfeld_coefficient_mJ_per_K2_per_mol_of_atoms": 0.39, "density_g_per_cm3": 6.0, "volume_Å3_per_atom": 20.57, "magnetic_order_without_4f_moments": "none", "dimensions_of_bonding": 3, "is_polar": false, "nearest_neighbours_Å": {"Ge–Ge": 2.49, "Li–Ge": 2.58, "Li–Nd": 3.12, "Nd–Ge": 3.13}, "neighbours": {"Li": "4 Ge (1 at 2.58, 2 at 2.63 and 1 at 2.73 Å), 1 Li at 2.61 Å and 3 Nd (1 at 3.12 and 2 at 3.16 Å)", "Nd1": "6 Li (2 at 3.12 and 4 at 3.16 Å) and 6 Ge (4 at 3.13 and 2 at 3.18 Å) [2 more Ge at 3.65 Å]", "Nd2": "9 Ge (4 at 3.13, 1 at 3.14 and 4 at 3.33 Å)", "Ge1": "6 Li (4 at 2.63 and 2 at 2.73 Å) and 3 Nd (1 at 3.14 and 2 at 3.18 Å) [2 more Nd at 3.65 Å]", "Ge2": "2 Ge at 2.49 and 2.52 Å, 1 Li at 2.58 Å and 6 Nd (4 at 3.13 and 2 at 3.33 Å)"}, "shortest_distances_of_other_pairs_Å": {"Nd–Nd": 3.94}, "lowest_mixture_of_other_formulas": [{"formula": "Li12Nd11Ge16", "space_group": "Immm", "share_of_atoms": 0.76, "formation_energy_eV_per_atom": -0.782, "structure_is_by_analogy": true}, {"formula": "LiNdGe2", "space_group": "Pnma", "share_of_atoms": 0.182, "formation_energy_eV_per_atom": -0.747, "structure_is_from": "the Materials Project"}, {"formula": "LiNd4Ge4", "space_group": "Pnma", "share_of_atoms": 0.058, "formation_energy_eV_per_atom": -0.916, "structure_is_from": "the Materials Project"}], "energy_above_that_mixture_meV_per_atom": -7}, "measured": ["Measured at 200 K: a = 4.422 Å, b = 18.658 Å and c = 6.890 Å (Guo et al., Inorganic Chemistry, 2012; COD 4328550). The relaxed volume is 1.3% larger. In the measured cell, the relaxed fractional coordinates put every atom within 0.02 Å of its measured place.", "Measured: volume 20.30 Å³/atom (200 K, diffraction)."], "structure": {"cell": {"a": 4.441, "b": 18.715, "c": 6.928}, "sites": [["Li", "8f", 0, 0.1907, 0.0615], ["Nd", "4c", 0, 0.3419, 0.25], ["Nd", "4c", 0, 0.5525, 0.25], ["Ge", "4c", 0, 0.7201, 0.25], ["Ge", "8f", 0, 0.0614, 0.5683]], "relaxed_in": "r²SCAN", "before_relaxation": {"source": "a measured one from the Crystallography Open Database", "space_group": "Cmcm", "cell": {"a": 4.422, "b": 18.658, "c": 6.89}, "sites": [["Li", "8f", 0, 0.1904, 0.0605], ["Nd", "4c", 0, 0.3418, 0.25], ["Nd", "4c", 0, 0.5519, 0.25], ["Ge", "4c", 0, 0.72, 0.25], ["Ge", "8f", 0, 0.0615, 0.5679]]}}, "notes_on_the_results": {"notes": ["The relaxed crystal is itself among the listed phases, one from the Materials Project, and the Materials Project or the COD lists a sample in its space group.", "No moments survive from a start with parallel spins.", "It has no gap, as the valence and conduction bands overlap, by at least 0.50 eV."]}, "run_times": {"relaxation_and_ground_state": ["Our DFT code, r²SCAN single point, 2 runs (14 atoms): 14 s (135 k-points, light settings) and 20 s (36 k-points, spin-polarised) on 4 vCPUs (AMD EPYC).", "Our DFT code, r²SCAN single point, 2 runs (14 atoms): 10 s (135 k-points, spin-polarised, light settings) and 11 s (360 k-points) on 16 vCPUs (AMD EPYC).", "Our DFT code, r²SCAN relaxation, 2 runs (14 atoms): 9 s (80 k-points, 5 steps) and 13 s (162 k-points, 3 steps) on 16 vCPUs (AMD EPYC).", "Our DFT code, r²SCAN single point with band energies, 3 runs (14 atoms, 162 k-points): from 8 s (bands at 26 k-points) to 24 s (bands at 494 k-points) on 16 vCPUs (AMD EPYC), summing to 47 s.", "Our DFT code, r²SCAN single point with band energies (14 atoms, 162 k-points, bands at 19 k-points): 22 s on 4 vCPUs (AMD EPYC).", "Together these used 28 vCPU-minutes."]}}